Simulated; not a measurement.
{"material": "amorphous Ge₂₅Sb₉Se₆₁Te₅", "nominal_atomic_percent": {"Ge": 25.0, "Sb": 9.0, "Se": 61.0, "Te": 5.0}, "how_its_cells_were_made": "A learned potential (a NEP) cooled 6 melts of about 100 atoms (starting temperature 1200 K) at 0.7 K/ps, under 0.3 GPa, and another, PET-MAD, annealed them. VASP, in r²SCAN+rVV10 without spin, then relaxed each glass's atoms and volume at 0 K. The melts were cooled under a load, which was chosen to bring six trial glasses near their measured densities. So fast a quench leaves more disorder than a real glass has, and the composition may really crystallise or unmix.", "cell": "Number 5 of 6. One cell's values scatter about the glass's.", "atoms_in_the_cell": {"Ge": 25, "Sb": 8, "Se": 60, "Te": 5}, "structure": {"method": "A learned potential's quench, last relaxed in r²SCAN+rVV10 by our DFT code.", "cubic_cell_side_angstrom": 14.437, "positions_angstrom": {"Ge": [[13.19, 5.88, 8.87], [6.34, 9.86, 4.75], [5.82, 6.38, 5.38], [8.52, 13.97, 2.01], [5.25, 3.61, 6.87], [0.89, 4.01, 3.02], [12.16, 9.73, 1.0], [7.59, 1.07, 8.01], [6.56, 7.3, 2.06], [3.38, 11.62, 4.24], [1.98, 0.11, 10.82], [3.53, 13.58, 1.16], [11.86, 4.28, 4.32], [2.0, 0.46, 3.45], [8.4, 10.41, 1.84], [4.11, 12.63, 11.94], [1.52, 5.37, 14.11], [13.85, 7.62, 13.1], [8.56, 4.11, 13.19], [1.39, 8.4, 8.32], [7.92, 1.63, 11.49], [9.39, 2.84, 2.04], [11.03, 8.83, 9.87], [4.69, 6.74, 13.16], [10.7, 13.69, 8.04]], "Sb": [[0.19, 11.67, 2.33], [1.97, 4.9, 7.57], [11.25, 12.22, 4.49], [13.44, 11.08, 9.79], [7.05, 13.06, 8.99], [8.54, 7.7, 7.22], [12.85, 1.6, 9.85], [13.46, 6.84, 2.53]], "Se": [[12.03, 9.83, 7.98], [9.13, 11.94, 7.98], [13.03, 9.48, 3.25], [3.28, 7.02, 8.42], [1.18, 2.29, 4.66], [5.33, 5.74, 0.78], [14.15, 7.18, 7.11], [6.24, 1.6, 6.12], [1.71, 12.52, 12.1], [8.63, 9.9, 4.15], [11.44, 4.65, 7.87], [6.37, 9.03, 6.99], [11.15, 1.53, 1.1], [3.81, 3.39, 8.72], [12.84, 13.47, 2.89], [10.41, 11.31, 1.02], [9.39, 14.02, 4.2], [1.11, 6.06, 4.09], [11.58, 10.39, 11.55], [9.79, 14.4, 0.03], [2.23, 3.59, 1.14], [12.51, 13.29, 6.56], [7.03, 2.7, 9.6], [6.2, 6.38, 11.31], [13.79, 5.09, 13.28], [9.27, 4.89, 0.87], [13.84, 10.98, 14.34], [1.76, 13.17, 5.06], [1.74, 10.47, 7.18], [13.04, 3.84, 2.26], [8.68, 8.56, 9.64], [11.58, 6.61, 4.37], [1.63, 1.95, 12.26], [11.68, 7.66, 0.09], [10.03, 2.63, 12.0], [5.52, 12.07, 5.11], [11.47, 13.85, 10.28], [8.35, 6.28, 12.17], [4.2, 4.47, 4.99], [1.47, 7.57, 0.54], [9.85, 1.33, 7.34], [4.93, 8.57, 3.3], [3.55, 11.28, 1.85], [7.65, 6.09, 3.73], [4.26, 14.27, 10.21], [0.46, 4.53, 9.76], [3.11, 5.16, 12.37], [7.28, 5.16, 7.1], [1.16, 14.23, 1.26], [4.81, 14.11, 13.74], [11.98, 6.78, 10.71], [0.75, 9.15, 10.43], [7.79, 8.58, 0.5], [7.37, 1.63, 2.19], [2.41, 9.59, 5.06], [6.98, 12.26, 1.38], [9.77, 3.23, 4.33], [4.27, 0.64, 2.85], [6.62, 2.76, 13.15], [7.75, 13.7, 11.45]], "Te": [[5.42, 10.46, 11.6], [13.03, 3.27, 6.42], [3.52, 9.08, 13.31], [0.63, 0.32, 8.65], [13.66, 1.26, 12.55]]}}, "density": {"method": "The volume that VASP's r²SCAN+rVV10 gave after the learned potential's quench.", "known_error": "It was about 4% under the measured density in 32 chalcogenide glasses and films.", "g_per_cm3": 4.51}, "thermal_conductivity": {"method": "Calculated by the harmonic theory of Allen and Feldman, in r²SCAN+rVV10 without spin, by our plane-wave PAW DFT code. That relaxed the cell's atoms again at its volume, to 0.003 eV/Å, and found its force constants by perturbation theory, at 300 eV and Γ. They were interpolated to 4×4×4 wavevectors, with the long-ranged forces of the Born charges. A mode's diffusivity sums its couplings to the others by the heat flux, and we gave that sum's delta function a Gaussian's standard deviation of 0.39 meV, which is four spacings of the lower half of the modes. The modes have Bose–Einstein statistics, and the structure is frozen at every temperature. Anharmonicity, the long free paths of sound waves, any electrons' heat and a film's interfaces are left out.", "known_error": "It usually reads low, and it failed its check on changes. For about 35 chalcogenide glasses and films at room temperature, it gave a median of about 0.75 of the measured value, and 0.6 to 1.15 for eight in ten. Most bulk selenides read about 0.7, as did Ge₂Sb₂Te₅, the best-measured film, while one laboratory's films and two Te-rich glasses mostly read high. It followed the changes among bulk Ge–Ga–Se glasses, but among like tellurides it did worse than assuming none. Other temperatures are unchecked, and many such glasses soften or crystallise below 600 K.", "cautions": ["Some of these results are doubtful; see the notes after them."], "at_300_k_w_per_m_k": 0.143, "along_x_y_and_z_at_300_k_w_per_m_k": [0.15, 0.166, 0.113], "by_temperature_w_per_m_k": {"100 K": 0.128, "150 K": 0.136, "200 K": 0.14, "250 K": 0.142, "300 K": 0.143, "400 K": 0.144, "500 K": 0.145, "600 K": 0.145}, "notes_on_the_results": {"cautions": ["In this cell, some interpolated modes away from Γ are imaginary, and are left out."]}}, "dielectric_response": {"method": "Perturbation theory in r²SCAN+rVV10 by our DFT code, on one shifted k-point, with the ions' part from the harmonic modes at Γ. One soft mode can dominate that part in a cell.", "known_error": "These weren't checked against measurements, and defect levels in a quenched cell's gap can inflate them. In 99 chalcogenide cells the electronic constant was a median 6% above that of a method in VASP, and the static one 9%.", "electronic_dielectric_constant": 7.27, "static_dielectric_constant": 11.0, "mean_born_charges_e": {"Ge": 2.43, "Sb": 2.62, "Se": -1.33, "Te": -0.43}}, "run_times": ["r²SCAN+rVV10 relaxation, perturbation theory with a field and Allen–Feldman sums in our DFT code (98 atoms): 1,191 s on 16 vCPUs (AMD EPYC)."]}